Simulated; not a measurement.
{"formula": "Mn3Si4", "space_group": "I4/mmm", "property": "electric field gradients and quadrupole couplings", "method": {"name": "r²SCAN", "program": "dft", "known_error": "In our tests on 74 crystals, none a known magnet or with a U, 83 quadrupole couplings lay typically 10% from the measured ones, but small ones can be far off, and in four salts with nearly degenerate d orbitals Fe's Mössbauer splittings were mostly 1.6 to 3 times too large."}, "notes": ["The gradients are for atoms at rest. Vzz is the tensor's principal value of largest size. A coupling is the size of eQVzz/h, for the isotope's tabulated quadrupole moment Q (Stone, IAEA, INDC(NDS)-0833, 2021). A site's number counts its element's sites in the structure's order.", "The gradients are those of the magnetic state, whose order, uneven filling of the orbitals or slight distortion can give a site a gradient or an asymmetry that the structure's symmetry forbids. Where it makes a site's atoms differ, the largest is given. An NQR line leaves out the hyperfine field of that order, which would split it.", "The remaining notes are on the crystal's structure and ground state.", "r²SCAN can give a metal moments that are too large, or that the real one lacks, and can choose the wrong order."], "caution": "Some of these results are doubtful; see the notes after them.", "values": {"sites": {"Mn1": {"Vzz_1e21_V_per_m2": -1.92, "asymmetry": 0.0, "Vzz_axis": "along c", "isotope": "55Mn", "quadrupole_coupling_size_MHz": 15.3, "highest_NQR_line_MHz": 4.6}, "Mn2": {"Vzz_1e21_V_per_m2": -2.88, "asymmetry": 0.0, "Vzz_axis": "along c (towards a neighbouring Si)", "isotope": "55Mn", "quadrupole_coupling_size_MHz": 23.0, "highest_NQR_line_MHz": 6.89}, "Si1": {"Vzz_1e21_V_per_m2": -0.07, "asymmetry": 0.0}, "Si2": {"Vzz_1e21_V_per_m2": -0.07, "asymmetry": 0.0}}}, "structure": {"cell": {"a": 2.875, "c": 18.379}, "sites": [["Mn", "2a", 0, 0, 0], ["Mn", "4e", 0, 0, 0.1504], ["Si", "4e", 0, 0, 0.2894], ["Si", "4e", 0, 0, 0.4277]], "relaxed_in": "r²SCAN", "starting_structure": "a calculated one from the Alexandria database"}, "ground_state": {"method": "r²SCAN", "program": "dft", "energy_above_hull_meV_per_atom": 92, "magnetic_order": "ferromagnetic", "kind_of_order_is_decided_in_this_method": false}, "notes_on_the_results": {"notes": ["By Löwdin's projections, Mn1's d orbitals hold 6.22 electrons, and dxy + dx²−y² − (dxz + dyz)/2 − dz² is +0.02, with z along the axis of Vzz; Mn2's d orbitals hold 6.30 electrons, and dxy + dx²−y² − (dxz + dyz)/2 − dz² is −0.06, with z along the axis of Vzz. These counts move charge from anions to cations, so they compare only between sites with like neighbours, and to about 0.03 electron. A positive imbalance makes Vzz more positive, but uneven p orbitals, which aren't counted, often outweigh it.", "At Si1 and Si2, a coarser mesh of k-points may change the gradient by up to a quarter, or by 0.04 × 10²¹ V/m² where it is small.", "The remaining notes are on the crystal's structure and ground state.", "The magnetic order is undecided, since the lowest states are too close to rank with confidence."]}, "run_times": {"this_property": ["r²SCAN single point with electric field gradients, 2 runs (7 atoms, spin-polarised): 40 s (2,592 k-points) and 58 s (5,400 k-points) on 16 vCPUs (AMD EPYC).", "r²SCAN single point (7 atoms, 1,600 k-points, spin-polarised): 57 s on 4 vCPUs (Intel Xeon).", "Together these used 30 vCPU-minutes."]}}